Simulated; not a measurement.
{"property": "capture of carriers at a defect's level", "host": "wurtzite AlN", "formula": "AlN", "space_group": "P6_3mc", "defect": "Zr on a site of Al next to a vacancy of N", "symbol": "Zr_Al–v_N", "level": "(+1/0)", "series": ["Capture at the levels of Zr_Al–v_N in wurtzite AlN", "Capture at the (+1/0) level of Zr_Al in wurtzite AlN, alone and with a neighbouring defect", "Capture at the (+1/0) level of v_N in wurtzite AlN, alone and with a neighbouring defect"], "method": "Every value is calculated by DFT, and not measured, in our plane-wave PAW DFT code. Each is under its method's name: the screened hybrid HSE06; DD-r²SCAN, which is r²SCAN with a share of 1/ε∞ = 0.236 of unscreened exact exchange; the middle-range hybrid HISS; or plain r²SCAN, whose gap is too narrow. The cell has 160 sites, on r²SCAN's lattice, with one mean-value k-point and smooth cutoffs centred on 480 eV (HSE06 and HISS) and 510 eV (DD-r²SCAN and r²SCAN). Each charge's start came from a search of many sites, shapes and spins in r²SCAN and HSE06, on an earlier build. HSE06 relaxed those starts. To find two states that a downhill path joins, one charge's structure is then given the other charge and relaxed. Each method relaxed both states at those spins, and followed each along the line through the minima, with closed shells kept unpolarised. Lower electronic states were searched for at both minima's structures, and not at the other points. The points take a looser SCF tolerance than the default, which moved a test's energy by under 0.2 meV. Where the carrier leaves its orbital on the defect, the difference of the two curves is extended as a straight line. Levels have Kumagai and Oba's correction (Phys. Rev. B 89, 195205), and count from that method's own band edges. The ions beyond the cell are added, as a second vibration that a point charge displaces, to the relaxation energies, Huang–Rhys factors, light, barriers and cross-sections. Cross-sections follow Alkauskas, Yan and Van de Walle (Phys. Rev. B 90, 075202), on each method's anharmonic curves. All take HSE06's electron–phonon coupling with the bands within 26 meV of the edge, uncorrected for the cell's charge, and a point charge's Sommerfeld factor at HSE06's harmonic mean mass. That analysis is by our own code. There is no spin–orbit coupling, dispersion term, vibrational entropy or narrowing of the gap by vibrations.", "lab_check": {"result": "This kind missed most of the marks that were set before it was compared with measurements. Only its levels passed. The figures are HSE06's, mostly for Si, Ge and GaN, and no gate oxide or silicon nitride was checked.", "levels": "Passed in HSE06 and DD-r²SCAN, and missed in the other two. 55 of 57 were found, and missed by 0.13 eV on average (10% of the gap), and by up to 0.67. DD-r²SCAN's missed by 0.13, HISS's by 0.18 and r²SCAN's by 0.28. Differences within a host missed by 0.14 eV, which is 90% of their mean size, though those over 0.2 eV had the right sign in 93% of pairs. The only three in oxides (Ga₂O₃ and ZnO) were all about 0.4 eV too shallow (34 to 71% of their depth). HSE06's gaps of GaN and AlN are 8% too narrow, and the other hybrids' 5 to 16% too wide. Oxides' gaps may be further off.", "relaxation_energies": "Missed. 20 were too large by 0.17 eV on average (53% of the measured mean), as an offset and not a factor, and the other hybrids' were larger still. In GaN about 0.07 eV of that comes from how the measured ones are defined. Changes within a host were good to 28%, and those over 0.1 eV had the right sign in 96% of pairs. Ten phonon energies were 37% too low, largely as they leave out the ions beyond the cell.", "light": "Missed. All 16 energies were too low, by 0.45 eV on average (17%; DD-r²SCAN's missed by 12% and HISS's by 11%) and by up to 1.3 in ZnO, though changes over 0.2 eV within a host all had the right sign. Ten widths in GaN were within 11% on average, but their order was unreliable.", "cross_sections": "Missed badly. 30 of 44 got a value. The 16 that release under three times their relaxation energy were off by a median factor of 10, and by up to 10⁵. The other 14 were off by a median factor of about 6,000, and by up to 10¹⁰ or more, nearly all too low, as were all 7 at attractive centres.", "barriers": "Missed. The cross-sections' own had a value for only 11, which missed by 0.02 eV on average, or as much as their size. Of the 16 classical barriers on the curves, 8 were under 0.1 eV, and the rest were 0.12 to 2.3 eV. So a high barrier or a small cross-section here doesn't show that the real capture is slow."}, "known_error": "A random sample, of 69 levels of 25 defects, was repeated in HSE06 in a cell about twice as large, at one k-point. In gaps over 2 eV the levels moved by 0.3% of the gap on average, the relaxation energies by 1.5% of their mean and the barriers by 5% of theirs. In narrower gaps those were 1.3%, 7% and 27%, the last mostly in a few cases. Cross-sections typically moved under twofold, but at worst by over 10⁵ (in Ge). By the later, fuller set of those repeats, about one in nine distances between the minima, and one in seven Huang–Rhys factors, moved by 10% or more. Searching 26 crossings in all coordinates changed their barriers by about 20% of their mean, and lowered 5 by over 0.1 eV. In a small cell, VASP's HSE06 repeated 172 sums of the two relaxation energies to 0.3% of their mean in the wider gaps, and to 0.5% in the narrower. In one more it ended in another electronic state, and was 55% higher. A barrier that rests on an extended curve is rough. Searching 61 defects again, with three times the random moves, found a lower state at 7 of their 183 stable charges (4%).", "definitions": "Q is the mass-weighted distance along the straight line from the higher charge's minimum (x = 0) to the lower's (x = 1). A charge's relaxation energy is its energy at the other's structure above its own minimum. Its phonon energy is from the cell's curvature along Q about that minimum, and its Huang–Rhys factor counts the phonons in its relaxation. A barrier on the curves is the least classical energy at which the two states meet, with the carrier at its band's edge. Tunnelling or a crossing off the line can make a real activation energy far lower, and a repulsive centre's field adds to it. Marcus's is (released − λ)²/4λ, for the mean relaxation energy λ, where the two are within twofold. A capture is inverted if it releases more than the final charge's relaxation energy. Light's energies are vertical ones, between the level and that band's edge. They're given where they lie in the gap and both charges keep the carrier on the defect, and don't show that it glows. A width is at half height, for a Gaussian. It takes one vibration along the line for all those in the cell, and so is narrower than they would give wherever soft and stiff ones both take part. A cross-section is for direct capture by many phonons alone, into one final structure, and is the coefficient over √(3kT/m), with the density-of-states mass. It leaves out capture through excited or hydrogen-like states, other vibrations, Auger capture and light, so a real one can be far larger. The carrier is taken to be in its band, though many oxides trap holes by themselves. A host's atom between the sites, with an empty site beside it, has sometimes just swung aside by about 1 Å, with its bonds whole. A small v is a vacancy.", "band_gap_eV": {"HSE06": 5.59, "DD-r²SCAN": 6.65, "HISS": 6.62, "r²SCAN": 4.91}, "level_above_valence_band_eV": {"HSE06": 3.29, "DD-r²SCAN": 3.75, "HISS": 3.78, "r²SCAN": 2.71}, "distance_between_the_minima_u½Å": {"HSE06": 1.38, "DD-r²SCAN": 1.39, "HISS": 1.39, "r²SCAN": 1.37}, "longest_move_of_an_atom_Å": {"HSE06": 0.11, "DD-r²SCAN": 0.11, "HISS": 0.11, "r²SCAN": 0.11}, "part_of_each_relaxation_energy_from_ions_beyond_the_cell_eV": 0.2, "states": [{"charge": 1, "net_spin_μB": 1, "structure_in_HSE06": "One Zr lies on a 4-fold site of Al, with 4 N at 2.04 to 2.79 Å. A 4-fold site of N is empty, 1.69 Å from the Zr.", "relaxation_energy_eV": {"HSE06": 0.71, "DD-r²SCAN": 0.74, "HISS": 0.76, "r²SCAN": 0.68}, "phonon_energy_meV": {"HSE06": 47, "DD-r²SCAN": 48, "HISS": 49, "r²SCAN": 46}, "Huang_Rhys_factor": {"HSE06": 13.0, "DD-r²SCAN": 13.0, "HISS": 13.0, "r²SCAN": 12.0}}, {"charge": 0, "net_spin_μB": 2, "structure_in_HSE06": "One Zr lies on a 4-fold site of Al, with 4 N at 2.10 to 2.86 Å. A 4-fold site of N is empty, 1.66 Å from the Zr.", "relaxation_energy_eV": {"HSE06": 0.71, "DD-r²SCAN": 0.74, "HISS": 0.77, "r²SCAN": 0.69}, "phonon_energy_meV": {"HSE06": 48, "DD-r²SCAN": 49, "HISS": 50, "r²SCAN": 48}, "Huang_Rhys_factor": {"HSE06": 12.0, "DD-r²SCAN": 13.0, "HISS": 13.0, "r²SCAN": 12.0}}], "electron_capture": {"reaction": "Zr_Al–v_N(+1) + e⁻ → Zr_Al–v_N(0)", "centre": "attractive", "energy_released_eV": {"HSE06": 2.3, "DD-r²SCAN": 2.9, "HISS": 2.84, "r²SCAN": 2.19}, "Marcus's_barrier_eV": {"HSE06": 0.89, "DD-r²SCAN": 1.57, "HISS": 1.41, "r²SCAN": 0.82}, "emitted_light_eV": {"HSE06": 1.59, "DD-r²SCAN": 2.15, "HISS": 2.07, "r²SCAN": 1.5}, "its_width_at_0_K_eV": {"HSE06": 0.5, "DD-r²SCAN": 0.52, "HISS": 0.52, "r²SCAN": 0.5}, "absorbed_light_that_frees_the_carrier_eV": {"HSE06": 3.01, "DD-r²SCAN": 3.64, "HISS": 3.6, "r²SCAN": 2.88}, "doubts_on_the_cross_section": "In HSE06 the capture releases over three times its relaxation energy, where one vibration gives far too little, and other routes usually take over. The coupling along the line is very weak, as it is where symmetry forbids it, so other vibrations, or a band just past the edge, may carry the capture. With the coupling at Zr_Al–v_N(+1) instead, HSE06 gives under 1e-24 cm². An attractive centre often captures much faster through its hydrogen-like states.", "direct_multiphonon_cross_section_at_300_K_cm²": {"HSE06": 2.8e-23, "DD-r²SCAN": "under 1e-24", "HISS": "under 1e-24", "r²SCAN": 9.7e-23}, "in_HSE06": {"coupling_eV_per_u½Å": 0.0012, "coupling_taken_at": "Zr_Al–v_N(0)", "Sommerfeld_factor_at_300_K": 11.0, "coefficient_at_300_K_cm³_per_s": 6e-16, "cross_section_cm²": {"150 K": 1.8e-23, "450 K": 8.4e-23}, "its_activation_energy_near_300_K_eV": 0.05}}, "hole_capture": {"reaction": "Zr_Al–v_N(0) + h⁺ → Zr_Al–v_N(+1)", "centre": "neutral", "energy_released_eV": {"HSE06": 3.29, "DD-r²SCAN": 3.75, "HISS": 3.78, "r²SCAN": 2.71}, "barrier_rests_on_an_extended_curve_in": "HSE06, DD-r²SCAN, HISS and r²SCAN", "barrier_on_the_curves_eV": {"DD-r²SCAN": "over 2.5", "HISS": "over 2.5"}, "Marcus's_barrier_eV": {"HSE06": 2.36, "DD-r²SCAN": "over 2.5", "HISS": "over 2.5", "r²SCAN": 1.49}, "emitted_light_eV": {"HSE06": 2.59, "DD-r²SCAN": 3.01, "HISS": 3.02, "r²SCAN": 2.03}, "its_width_at_0_K_eV": {"HSE06": 0.51, "DD-r²SCAN": 0.52, "HISS": 0.53, "r²SCAN": 0.5}, "absorbed_light_that_frees_the_carrier_eV": {"HSE06": 4.0, "DD-r²SCAN": 4.49, "HISS": 4.55, "r²SCAN": 3.41}, "doubts_on_the_cross_section": "In HSE06 the capture releases over three times its relaxation energy, where one vibration gives far too little, and other routes usually take over. The coupling along the line is very weak, as it is where symmetry forbids it, so other vibrations, or a band just past the edge, may carry the capture.", "direct_multiphonon_cross_section_at_300_K_cm²": {"HSE06": "under 1e-24", "DD-r²SCAN": "under 1e-24", "HISS": "under 1e-24", "r²SCAN": "under 1e-24"}, "in_HSE06": {"coupling_eV_per_u½Å": 0.0004, "coupling_taken_at": "Zr_Al–v_N(+1)", "Sommerfeld_factor_at_300_K": 1.0}}, "agreement_between_methods": {"the_level_lies": {"in the gap's upper half": "HSE06, DD-r²SCAN, HISS and r²SCAN"}, "the_lower_barrier_on_the_curves_is": {"the electron's": "HSE06, DD-r²SCAN, HISS and r²SCAN"}, "the_electron's_capture_is": {"inverted": "HSE06, DD-r²SCAN, HISS and r²SCAN"}, "the_hole's_capture_is": {"inverted": "HSE06, DD-r²SCAN, HISS and r²SCAN"}, "range_of_λ_among_the_hybrids_as_percent_of_its_mean": 8}, "atoms_in_HSE06": {"orbital_that_takes_the_carrier": "By Löwdin's projections at x = 0.5 and one k-point, which can make like atoms differ, it has 39% on Zr1 (mostly d), 11% on Al1 (mostly p) and 11% on Al2 (mostly p), and 2% on the half of the atoms that is furthest from the defect.", "bonds_and_near_distances_that_change_most_Å_from_+1_to_0": ["Al3–Al2 3.203 → 3.054", "Al1–Al3 3.200 → 3.053", "Al2–Zr1 3.048 → 2.934", "Zr1–Al1 3.05 → 2.93", "N4–Zr1 2.789 → 2.861", "N2–Zr1 2.038 → 2.097", "N1–Zr1 2.038 → 2.096", "N6–Al5 1.928 → 1.874", "Al4–N5 1.928 → 1.874", "N7–Al2 1.860 → 1.897"], "shortest_distances_between_a_vacancy's_neighbours_Å": ["Al–Zr 2.91 → 2.84 (3.07 in the perfect crystal)", "Al–Zr 3.05 → 2.93 (3.11 in the perfect crystal)", "Al–Zr 3.05 → 2.93 (3.11 in the perfect crystal)", "Al–Al 3.09 → 3.10 (3.11 in the perfect crystal)", "Al–Al 3.20 → 3.05 (3.07 in the perfect crystal)", "Al–Al 3.20 → 3.05 (3.07 in the perfect crystal)"], "columns": "atom | place at x = 0, in Å from the defect's middle | move to x = 1, in Å | moments at x = 0 and 1, in μB", "nearest_atoms": ["Zr1 | 0.00 -0.82 0.18 | 0.00 0.04 0.06 | 0.46 0.80", "Al1 | 1.55 1.79 0.45 | 0.00 -0.09 -0.04 | 0.05 0.17", "Al2 | -1.55 1.79 0.45 | 0.00 -0.09 -0.04 | 0.05 0.17", "Al3 | 0.00 0.86 -2.19 | 0.00 -0.01 0.11 | 0.11 0.17", "N1 | -1.67 -1.92 -0.23 | -0.02 -0.01 -0.01 | 0.01 0.03", "N2 | 1.67 -1.92 -0.23 | 0.03 -0.01 -0.01 | 0.01 0.03", "N3 | 0.00 -0.96 2.33 | 0.00 0.00 0.04 | 0.04 0.03", "N4 | 0.00 -1.00 -2.61 | 0.00 0.00 -0.01 | 0.05 0.05", "N5 | 3.06 0.82 -0.17 | 0.09 0.01 0.00 | 0.00 0.05", "N6 | -3.06 0.82 -0.17 | -0.09 0.01 -0.01 | 0.00 0.05", "N7 | -1.55 3.54 -0.18 | 0.00 -0.03 0.00 | 0.00 0.00", "Al4 | 4.66 1.72 0.41 | 0.02 0.01 0.00 | 0.00 0.01", "Al5 | -4.65 1.73 0.41 | -0.02 0.01 0.00 | 0.00 0.01"]}, "curves_in_HSE06": {"columns": "x | Q in u½Å | the cell's energy in eV above its own minimum, of Zr_Al–v_N(+1) | of Zr_Al–v_N(0). Brackets mark a point that the curve leaves out, as one charge's electrons are changing their state there or before it, and a dash one that wasn't obtained.", "points": ["-2.32 | -3.21 | 2.593 | (4.991)", "-1.69 | -2.34 | 1.395 | 3.412", "-1.10 | -1.52 | 0.596 | 2.146", "-0.53 | -0.73 | 0.138 | 1.165", "0.00 | 0.00 | 0.000 | 0.510", "0.25 | 0.35 | 0.031 | 0.289", "0.50 | 0.69 | 0.126 | 0.130", "0.75 | 1.04 | 0.284 | 0.033", "1.00 | 1.38 | 0.507 | 0.000", "1.52 | 2.10 | (1.013) | 0.144", "2.06 | 2.85 | – | 0.605", "2.60 | 3.60 | – | 1.403", "3.17 | 4.39 | – | 2.602"]}, "host_crystal": {"primitive_cell_Å": ["3.1071 0.0000 0.0000", "-1.5536 2.6908 0.0000", "0.0000 0.0000 4.9789"], "supercell_matrix": [[-4, 0, 0], [1, -2, 2], [2, 5, 0]], "nearest_image_Å": 12.4, "means_over_directions_in_r²SCAN": {"optical_permittivity": 4.24, "static_permittivity": 8.23, "mean_longitudinal_optical_phonon_meV": 113}, "masses_of_one_band_and_valley_in_HSE06": {"electron": {"density_of_states": 0.3, "harmonic_mean": 0.3}, "hole": {"density_of_states": 1.6, "harmonic_mean": 0.64}}}, "run_times": ["HSE06 relaxation and search for lower electronic states in our DFT code, 3 runs (159 atoms): 20 to 28 s each on one H100.", "HSE06 in our DFT code: both charges' relaxations, the points of both curves, and the searches for lower electronic states (159 atoms): 167 s on one H100.", "HSE06 relaxation of the perfect supercell, and band edges in the primitive cell, in our DFT code (160 atoms): 16 s on one H200.", "HSE06 electron–phonon couplings with the band edges in our DFT code (159 atoms): 98 s on one H100.", "DD-r²SCAN in our DFT code: both charges' relaxations, the points of both curves, and the searches for lower electronic states (159 atoms): 180 s on one H100.", "DD-r²SCAN relaxation of the perfect supercell, and band edges in the primitive cell, in our DFT code (160 atoms): 17 s on one H200.", "HISS in our DFT code: both charges' relaxations, the points of both curves, and the searches for lower electronic states (159 atoms): 191 s on one H100.", "HISS relaxation of the perfect supercell, and band edges in the primitive cell, in our DFT code (160 atoms): 34 s on one H200.", "r²SCAN in our DFT code: both charges' relaxations, the points of both curves, and the searches for lower electronic states (159 atoms): 572 s on 32 vCPUs (AMD EPYC 9755).", "r²SCAN relaxation of the perfect supercell, and band edges in the primitive cell, in our DFT code (160 atoms): 12 s on one H200."]}